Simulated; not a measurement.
{"formula": "LiAlS3O6Cl4", "space_group": "Pnma", "property": "orbital make-up of the electronic states", "method": {"name": "r²SCAN+rVV10, with Löwdin's projections of the states", "program": "our DFT code", "known_error": "In our tests on 61 crystals, our DFT code and VASP agreed within 0.05 eV on a centre and 1 point on a share nine times in ten, but another choice of orbitals often changes a share by 10 to 60% of itself, and typically moves a centre by 0.1 eV, or by 0.3 for an early metal's d and 0.7 for a metal's p."}, "notes": ["Our DFT code projects the states on free atoms' orbitals, made orthogonal by Löwdin's method, and our own script averages over energy, so counts and shares are approximate.", "A shell's centre is the mean energy of the middle 80% of its filled states, over all its element's atoms, and its marks are the means around their 10% and 90% points. Its count includes its share of the bonds, so a formally empty shell has one too.", "What a shell has below the lowest energy that is counted, as in the 2s bands of N, O and F, is left out, so its count can be short.", "Energies are from the valence-band top, and states are counted down to −12 eV. A shell may have gaps between its marks, so its centre is a mean and needn't be a level. Weight in a distant band can pull a mark far out, and the centre too.", "The shares of the highest filled and the lowest empty state are means over any states that are degenerate with them. Those within 0.3 eV can differ, since a flatter band nearby can outweigh that state.", "The rest of the states lies in shells that aren't named, such as most elements' outer s, or in no orbital, as between the atoms. Most metals' empty p shells aren't projected on, so their neighbours' counts and shares take in part of that weight.", "The remaining notes are on the crystal's structure and ground state.", "The gap in r²SCAN+rVV10 is typically 20 to 30% too narrow, by our tests."], "structure": {"cell": {"a": 9.382, "b": 9.806, "c": 12.847}, "sites": [["Li", "4c", 0.1221, 0.25, 0.2443], ["Al", "4c", 0.2302, 0.25, 0.6329], ["S", "4c", 0.3701, 0.25, 0.0605], ["S", "8d", 0.13, 0.5396, 0.8659], ["Cl", "4c", 0.2723, 0.25, 0.7968], ["Cl", "4c", 0.4284, 0.25, 0.5471], ["Cl", "8d", 0.1118, 0.072, 0.5917], ["O", "4c", 0.2282, 0.25, 0.104], ["O", "4c", 0.4863, 0.25, 0.1336], ["O", "8d", 0.0074, 0.0794, 0.1747], ["O", "8d", 0.2475, 0.1056, 0.3206]], "relaxed_in": "r²SCAN+rVV10", "starting_structure": "a measured one from the Crystallography Open Database"}, "values": {"filled_shells": {"Al 3p": {"electrons_per_atom": 0.8, "centre_eV": -2.11, "lower_mark_eV": -2.7, "upper_mark_eV": -1.1}, "S 3p": {"electrons_per_atom": 2.2, "centre_eV": -5.13, "lower_mark_eV": -6.4, "upper_mark_eV": -2.2}, "Cl 3p": {"electrons_per_atom": 5.5, "centre_eV": -1.08, "lower_mark_eV": -2.9, "upper_mark_eV": -0.1}, "O 2p": {"electrons_per_atom": 4.7, "centre_eV": -3.42, "lower_mark_eV": -6.8, "upper_mark_eV": -1.2}}, "shares_within_0.3_eV_of_the_valence_band_top_percent": {"Cl 3p": 92, "O 2p": 5, "S 3p": 1, "the rest": 2}, "shares_within_0.3_eV_of_the_conduction_band_bottom_percent": {"S 3p": 52, "O 2p": 41, "Cl 3p": 3, "the rest": 4}, "shares_of_the_highest_filled_state_percent": {"Cl 3p": 97, "O 2p": 1, "the rest": 1}, "shares_of_the_lowest_empty_state_percent": {"S 3p": 53, "O 2p": 41, "Cl 3p": 2, "the rest": 4}}, "ground_state": {"method": "r²SCAN+rVV10", "program": "our DFT code", "energy_above_hull_meV_per_atom": 90, "magnetic_order": "none"}, "notes_on_the_results": {"notes": ["The remaining notes are on the crystal's structure and ground state.", "Its volume ends 8% smaller than in the measured structure from which it began. The calculation leaves out thermal and zero-point expansion."]}, "run_times": {"this_property": ["Our DFT code, r²SCAN+rVV10 single point with density of states (60 atoms, 3×3×3 k-mesh, 180-point k-mesh for the density of states): 2.4 min on 16 vCPUs (AMD EPYC)."]}}